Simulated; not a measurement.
{"step": "Ir(Me-amd)(CO)2* → Ir(CO)2* + Me-amd*", "covered_by": "Si*, 12 in the cell, or 7.4 a nm²", "abbreviations": {"Me-amd": "N,N'-dimethylacetamidinate, C4H9N2"}, "face": "Ir(111)", "about": "Part of a network of reactions for the thermal atomic layer deposition of Ir on itself. The slab was cut from the crystal at rev-vdW-DF2's lattice (a = 3.859 Å), and is 11.1 Å thick, with its lowest 67% of atoms held. In rev-vdW-DF2's tests of this slab with Cl, CO and an adatom, a finer k-mesh than the energies' moved an energy of adsorption by up to 0.02 eV (1.0%), a wider cell (where the site was the same) by 0.05 eV (2.3%), and more held layers by 0.06 eV (2.9%), where the percentages are of those energies' mean size.", "method": "Plane-wave PAW DFT in our DFT code. rev-vdW-DF2 made the structures and vibrations, from starts that learned potentials proposed, and r²SCAN+rVV10, optB88-vdW and RPBE are single points on those structures. optB88-vdW is close kin to rev-vdW-DF2, so their agreement shows little. RPBE has no dispersion, so it binds large fragments too weakly, to the slab and to each other. A star marks what is adsorbed. Energies are electronic, with no zero-point energy unless they say so. PET-MAD ran with D3 dispersion. The slab is Ir150, with its lowest 100 atoms held, in a cell of 1.61 nm² by 30 Å, with a dipole correction. Its k-mesh is 2×2 shifted for structures and 3×3 shifted for energies, which are extrapolated from a Gaussian smearing of 0.2 eV. Each energy had a search for lower electronic states. rev-vdW-DF2's also tested for a magnet, and the other methods have spin only where it found one. In a bond or a structure the slab's atoms are marked (s) and the layer's (l), and z is from the slab's highest atom under the layer alone. Atoms count as bonded within 1.22 times the sum of their covalent radii plus 0.1 Å, and hollows of different stacking aren't told apart. Wavenumbers are with the slab held still, so by the reduced mass the stretch of a bond to one of its atoms is too low, by up to about half where that atom is much the lighter. The layer is held still too, so the stretch of a heavy atom's bond to one of its light atoms can be several times too low. The layer serves as the surface. Its atoms stay near their places in the lowest arrangement found in which all touch the slab, and none of the slab's moves by over about 1.8 Å. Each energy is taken against that layer alone. Whatever the equation names is added to the whole layer. Whether such a layer would form, or last at a process's temperature, isn't tested here. Each reactant and product is at its lowest found, in a cell of its own with the whole layer.", "the_layer_alone_in_rev-vdW-DF2": {"copies_by_their_bonds": {"Si to 3 Ir": 12}, "contacts_of_bonding_length_between_copies": {"Si–Si": 10}}, "search": "The learned potential PET-MAD began 64 scans, and refined the lowest. Another search began from a low pose of Ir(Me-amd)(CO)2* that DFT had relaxed. DFT tried only the lowest few paths, and a lower one may exist. Moves between sites are taken to be faster than the step.", "known_errors": ["Against 15 barriers of small molecules on Ru, Rh, Ir and NiAl, derived from measurements (three are those of functionals that match molecular beams, one of them RPBE), the mean absolute error was 0.41 eV (46% of the mean size) in rev-vdW-DF2, 0.50 (55%) in r²SCAN+rVV10, 0.35 (39%) in optB88-vdW and 0.16 (18%) in RPBE. On average rev-vdW-DF2 put the 7 from the gas 0.56 eV (77%) too low, the 5 splittings on the surface 0.29 eV (31%) too low and the 3 recombinations 0.28 eV (22%) too high. In rev-vdW-DF2, 29 differences between them of over 0.2 eV (0.87 on average) were 58% off, and 86% had the right sign. So rev-vdW-DF2 missed our pass mark (0.2 eV and 25%, with differences under 50% off and 85% right in sign). RPBE met it. Trends between faces are barely tested. No measured case had a halogen, a precursor or a large ligand, or was on Mo or a silicide.", "In all 26 whole reactions that were checked against tabulated enthalpies (of metal halides, carbonyls and RuO₄), all four methods put the way from the gaseous precursor to the film too far uphill, by a mean 1.6 to 1.9 eV a molecule (47% to 57% of the mean size). Their spread doesn't show this error, and how it's shared among the steps is unknown.", "That check is of clean faces. Among spectators only two values were checked, water's binding among O on Ru and CO's barrier to burning among O on Rh (with 0.44 of a layer, against the measured 0.5), and the mean absolute error was 0.18 eV (20% of the mean size) in rev-vdW-DF2, 0.33 (37%) in r²SCAN+rVV10, 0.18 (21%) in optB88-vdW and 0.27 (30%) in RPBE. These are too few for a pass.", "A lower arrangement may exist. A fragment that is no step's reactant has seldom had such a start.", "Of 161 random states and tops on covered faces, a search twice as long from another seed found one lower by over 0.1 eV for 29 (18%), by 1.12 eV at most, and only a higher one for 25. It found one for 1 of the 2 that had none.", "In 14 random cases with no spin in the narrower cells, VASP's r²SCAN+rVV10 gave the saddles' heights over their two ends within 0.008 eV of this program's on average (1.0% of their mean size), and 0.04 eV at worst."], "outcome": "The top is a saddle that was converged on DFT's forces, with a negative curvature along its mode. DFT relaxations from its two sides gave the structures before and after it. Those could stop at 0.05 eV/Å, so either may be a shelf and no true minimum.", "top_above_the_reactants_eV": {"covered": {"rev-vdW-DF2": 0.35, "r²SCAN+rVV10": 0.37, "optB88-vdW": 0.13, "RPBE": 0.01, "range": "0.36 eV, 167% of their mean size (0.24 eV without RPBE)"}, "clean": {"rev-vdW-DF2": 0.31, "r²SCAN+rVV10": 0.24, "optB88-vdW": 0.33, "RPBE": 0.81}}, "top_above_the_free_molecule_eV": {"covered": {"rev-vdW-DF2": -2.79, "r²SCAN+rVV10": -3.47, "optB88-vdW": -2.87, "RPBE": -1.05, "range": "2.42 eV, 95% of their mean size (0.68 eV without RPBE)", "signs": "agree"}, "clean": {"rev-vdW-DF2": -3.08, "r²SCAN+rVV10": -3.71, "optB88-vdW": -3.03, "RPBE": -0.65}}, "rise_of_the_top_from_the_clean_face_eV": {"rev-vdW-DF2": 0.29, "r²SCAN+rVV10": 0.24, "optB88-vdW": 0.16, "RPBE": -0.4, "range": "0.69 eV, 253% of their mean size (0.13 eV without RPBE)", "signs": "differ, but only by RPBE's"}, "rates": {"about": "By transition-state theory, at kT/h over the highest in free energy of the top and the two sides, with no tunnelling, diffusion or count of equivalent paths. Where two fragments meet, a constant is per site, and is to be multiplied by both coverages. The adsorbate's atoms vibrate harmonically on a rigid slab, with imaginary modes and those under 50 cm⁻¹ raised to that, which understates the entropy of what is loosely bound. They leave out the layer's own vibrations and the entropy of its arrangements. The products apart have no energy here, so no rise to them is counted.", "°C": [200, 300, 400], "forward": {"rev-vdW-DF2_zero_point_change_to_the_top_eV": -0.04, "rev-vdW-DF2_prefactor_over_the_top_at_300_°C_per_s": "4.2e+13", "log10_rate_constant_per_s": {"rev-vdW-DF2": [10.2, 10.9, 11.4], "r²SCAN+rVV10": [10.0, 10.7, 11.2], "optB88-vdW": [12.6, 12.8, 13.0], "RPBE": [13.0, 13.1, 13.1], "range": [3.0, 2.4, 1.9], "range_without_RPBE": [2.6, 2.1, 1.8]}}, "from_the_gas": {"about": "Of an ideal gas that is trapped at every collision, and then either leaves or takes this step, on 15 sites a nm².", "collisions_per_site_and_s_at_10_Pa": [4400.0, 4000.0, 3700.0], "log10_chance_per_collision": {"rev-vdW-DF2": [0.0, 0.0, 0.0], "r²SCAN+rVV10": [0.0, 0.0, 0.0], "optB88-vdW": [0.0, 0.0, 0.0], "RPBE": [0.0, -0.1, -0.7], "range": [0.0, 0.1, 0.7], "range_without_RPBE": [0.0, 0.0, 0.0]}}}, "in_rev-vdW-DF2": {"apart": {"Ir(Me-amd)(CO)2*": "Ir to 3 Ir and 4 Si; N to 1 Si; C to 1 Si (×2)"}, "along_the_path": {"before": {"eV_against_the_top_on_the_structures_mesh": -0.29, "parting_Ir1–N12_Å": 2.25, "bonded": "Ir to 1 Ir and 2 Si; N to 1 Si"}, "top": {"eV_against_the_top_on_the_structures_mesh": 0.0, "parting_Ir1–N12_Å": 2.41, "bonded": "Ir to 1 Ir and 2 Si; N to 1 Si (×2)"}, "after": {"eV_against_the_top_on_the_structures_mesh": -0.43, "parting_Ir1–N12_Å": 3.35, "bonded": "Ir to 1 Ir and 3 Si; N to 1 Si (×2); C to 1 Si"}}, "at_the_top": {"bonds_to_the_slab_Å": {"Ir1–Si(l)": [2.39, 2.43], "Ir1–Ir(s)": [2.95], "N6–Si(l)": [1.83], "N12–Si(l)": [2.26]}, "own_bonds_Å": {"C2–N6": 1.45, "N6–C7": 1.33, "C7–C8": 1.49, "Ir1–N12": 2.41, "C7–N12": 1.34, "N12–C13": 1.46, "Ir1–C17": 1.87, "C17–O18": 1.16, "Ir1–C19": 1.93, "C19–O20": 1.15}, "bader_charge_e": -1.01, "bader_charges_e": {"Ir1": -0.04, "C2": 0.33, "N6": -1.44, "C7": 0.99, "C8": 0.02, "N12": -1.17, "C13": 0.32, "C17": 0.95, "O18": -1.1, "C19": 0.96, "O20": -1.11}, "work_function_eV": {"the_layer_alone": 5.2, "with_it": 4.15}, "wavenumbers_cm-1": "49i 48 53 60 73 84 90 94 103 107 127 137 178 193 225 242 251 286 333 352 379 408 425 470 486 500 525 561 607 798 929 1002 1029 1084 1096 1106 1127 1198 1347 1359 1381 1405 1413 1423 1427 1430 1438 1468 1501 1979 2015 2904 2931 2946 2970 2985 2993 3010 3026 3056", "structure_Å": "Ir1 0.00 0.00 3.12; C2 1.72 -4.54 3.93; H3 1.22 -5.36 4.46; H4 2.48 -4.08 4.58; H5 2.22 -4.96 3.05; N6 0.74 -3.56 3.47; C7 -0.25 -3.09 4.23; C8 -0.54 -3.59 5.60; H9 -1.08 -4.55 5.55; H10 -1.17 -2.88 6.16; H11 0.39 -3.77 6.16; N12 -0.96 -2.17 3.57; C13 -2.36 -2.01 3.94; H14 -2.84 -2.98 4.14; H15 -2.48 -1.35 4.82; H16 -2.90 -1.55 3.10; C17 -0.76 0.98 4.52; O18 -1.20 1.63 5.37; C19 1.72 -0.33 3.93; O20 2.68 -0.40 4.56; Ir(s) 0.60 -0.98 0.40; Si(l) -1.92 0.36 1.67; Si(l) 0.68 1.76 1.66; Si(l) 0.35 -2.82 1.85"}}, "notes": ["Ir(Me-amd)(CO)2* is bound differently on the clean face (Ir to 3 Ir; C to 1 Ir (×2)), so the two faces' values are of unlike states."], "notes_on_the_results": {"doubts": ["The top moves an atom of the slab or the layer by 1.27 Å, so it doesn't simply lie on the face as that was cut."]}, "run_times": ["a search for a fragment's layers with the learned potential PET-MAD (179 atoms): 1,794 s on 16 vCPUs (AMD EPYC).", "anneals by molecular dynamics, and relaxations with a learned potential, and not DFT (162 atoms): 103 s on one shared H100.", "relaxations with a learned potential, and not DFT (162 atoms): 1 s on one shared H100.", "rev-vdW-DF2 relaxation of a slab in our DFT code, 5 runs (162 atoms): 174 to 242 s each on 16 vCPUs (AMD EPYC, Intel Xeon).", "a run of our DFT code that needed more memory, 3 runs (162 to 182 atoms): 248 to 461 s each on 16 vCPUs (AMD EPYC, Intel Xeon).", "rev-vdW-DF2 single point on a slab in our DFT code, with a search for lower electronic states, 3 runs (162 to 182 atoms): 625 to 1,292 s each on 32 vCPUs (AMD EPYC, Intel Xeon).", "a search for a fragment's poses with the learned potential PET-MAD (182 atoms): 5,102 s on 16 vCPUs (AMD EPYC).", "a search for a step's saddles with the learned potential PET-MAD, 2 runs (182 atoms): 2,532 to 8,436 s each on 16 vCPUs (AMD EPYC).", "rev-vdW-DF2 search for a saddle and its ends in our DFT code, with the learned potential PET-MAD choosing the steps, 2 runs (182 atoms): 2,602 to 32,416 s each on 16 vCPUs (Intel Xeon).", "r²SCAN+rVV10 single point on a slab in our DFT code, with a search for lower electronic states, 2 runs (162 to 182 atoms): 712 to 1,501 s each on 16 vCPUs (AMD EPYC, Intel Xeon).", "optB88-vdW single point on a slab in our DFT code, with a search for lower electronic states, 2 runs (162 to 182 atoms): 249 to 562 s each on 16 vCPUs (AMD EPYC, Intel Xeon).", "RPBE single point on a slab in our DFT code, with a search for lower electronic states, 2 runs (162 to 182 atoms): 132 to 338 s each on 16 vCPUs (AMD EPYC, Intel Xeon).", "rev-vdW-DF2 single point on a slab in our DFT code, with a search for lower electronic states (162 atoms): 105 s on 16 vCPUs (AMD EPYC).", "rev-vdW-DF2 force constants of an adsorbate by finite differences in our DFT code, 4 runs (182 atoms): 1,934 to 3,217 s each on 16 vCPUs (AMD EPYC, Intel Xeon)."]}